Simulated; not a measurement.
{"formula": "ThOs4As12", "space_group": "Im-3", "property": "orbital make-up of the electronic states", "method": {"name": "r²SCAN, with Löwdin's projections of the states", "program": "our DFT code", "known_error": "In our tests on 61 crystals, our DFT code and VASP agreed within 0.05 eV on a centre and 1 point on a share nine times in ten, but another choice of orbitals often changes a share by 10 to 60% of itself, and typically moves a centre by 0.1 eV, or by 0.3 for an early metal's d and 0.7 for a metal's p."}, "notes": ["Our DFT code projects the states on free atoms' orbitals, made orthogonal by Löwdin's method, and our own script averages over energy, so counts and shares are approximate.", "A shell's centre is the mean energy of the middle 80% of its filled states, over all its element's atoms, and its marks are the means around their 10% and 90% points. Its count includes its share of the bonds, so a formally empty shell has one too.", "Energies are from the valence-band top, and states are counted down to −12 eV, or −17 for Th 6d, As 4s and As 4p. A shell may have gaps between its marks, so its centre is a mean and needn't be a level. Weight in a distant band can pull a mark far out, and the centre too.", "The shares of the highest filled and the lowest empty state are means over any states that are degenerate with them. Those within 0.3 eV can differ, since a flatter band nearby can outweigh that state.", "In reality the 5f states of Th are much changed by spin–orbit coupling and by correlation, which are left out, so their figures are only a rough guide.", "The rest of the states lies in shells that aren't named, such as most elements' outer s, or in no orbital, as between the atoms. Most metals' empty p shells aren't projected on, so their neighbours' counts and shares take in part of that weight.", "The d shell of Th is wide enough to take in part of the neighbours' states, so its weight in the filled states can be too high.", "The f shell of Th is empty in the free atom, so its count is mixed in from other states, and its weight in the filled states depends much on the projection.", "r²SCAN puts the empty f levels of Th too low, so their share of the lowest empty states can be too high.", "These states are calculated without spin–orbit coupling, which would split Os 5d, Th 5f and Th 6d."], "values": {"filled_shells": {"Th 6d": {"electrons_per_atom": 2.5, "centre_eV": null, "lower_mark_eV": null, "upper_mark_eV": -1.2}, "Th 5f": {"electrons_per_atom": 0.7, "centre_eV": -1.92, "lower_mark_eV": -5.7, "upper_mark_eV": -0.7}, "Os 5d": {"electrons_per_atom": 7.1, "centre_eV": -2.77, "lower_mark_eV": -5.9, "upper_mark_eV": -1.0}, "As 4s": {"electrons_per_atom": 1.6, "centre_eV": -11.34, "lower_mark_eV": -13.7, "upper_mark_eV": -6.3}, "As 4p": {"electrons_per_atom": 3.3, "centre_eV": -3.87, "lower_mark_eV": -7.9, "upper_mark_eV": -1.2}}, "shares_within_0.3_eV_of_the_valence_band_top_percent": {"Os 5d": 47, "As 4p": 42, "Th 5f": 6, "As 4s": 1, "Th 6d": 1, "the rest": 4}, "shares_within_0.3_eV_of_the_conduction_band_bottom_percent": {"As 4p": 39, "Os 5d": 20, "Th 6d": 20, "As 4s": 9, "Th 5f": 7, "the rest": 5}, "shares_of_the_highest_filled_state_percent": {"Os 5d": 73, "As 4p": 24, "the rest": 2}, "shares_of_the_lowest_empty_state_percent": {"As 4p": 37, "Th 6d": 28, "Os 5d": 22, "As 4s": 11, "the rest": 3}}, "structure": {"cell": {"a": 8.56}, "sites": [["Th", "2a", 0, 0, 0], ["Os", "8c", 0.25, 0.25, 0.25], ["As", "24g", 0, 0.1487, 0.347]], "relaxed_in": "r²SCAN", "starting_structure": "a calculated one from the Materials Project"}, "ground_state": {"method": "r²SCAN", "program": "our DFT code", "energy_above_hull_meV_per_atom": 0, "magnetic_order": "none"}, "notes_on_the_results": {"notes": ["Part of Th 6d lies far down, among the s bands, which pull its lower mark down to −11.5 eV, and can pull its centre too, which comes out at −4.30 eV, so neither is given as a value.", "The remaining notes are on the crystal's structure and ground state.", "At its size, the gap in r²SCAN is typically 20 to 40% too narrow, by our tests, and can be under half the real one."]}, "run_times": {"this_property": ["Our DFT code, r²SCAN single point with density of states (17 atoms, 5×5×5 k-mesh, 9×9×9 k-mesh for the density of states): 19 s on 16 vCPUs (AMD EPYC)."]}}